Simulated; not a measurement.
{"formula": "NaAu(IO3)4", "space_group": "P1", "property": "elastic stiffness", "method": {"name": "r²SCAN, from the stresses under strains of about 1% with the atoms relaxed, at 0 K", "program": "dft", "known_error": "In our tests of r²SCAN on semiconductors and insulators without moments, the bulk modulus was typically 6% from the measured one (167 crystals), and the shear modulus 4%, mostly too high (57)."}, "notes": ["The constants are the independent ones, in Voigt's notation, with x along a and y in the plane of a and b.", "The first three moduli are a polycrystal's, as Hill's means of Reuss's and Voigt's bounds, and they give the sound speeds and the Debye temperature. The hydrostatic bulk modulus is a single crystal's, in the limit of zero pressure. The minimum conductivity is Cahill's estimate of what vibrations alone would carry in the same solid fully disordered, at high temperature, and isn't the crystal's.", "An elastically stable crystal can still have unstable vibrations.", "The values leave out spin–orbit coupling.", "The remaining notes are on the crystal's structure and ground state.", "A real form can lie above another if it is made at high pressure or temperature. DFT can also misrank two forms, as r²SCAN puts rutile above anatase, and hcp Co above bcc.", "In our tests on compounds of Rh, Ir, Pd, Pt or Au with oxygen or a halogen, the gap in r²SCAN was typically 30 to 50% narrower than HSE06's, which may itself be too wide."], "values": {"bulk_modulus_GPa": 22.8, "shear_modulus_GPa": 15.0, "young_modulus_GPa": 36.8, "poisson_ratio": 0.23, "elastically_stable": true, "elastic_constants_GPa": {"C11": 29.2, "C12": 8.9, "C13": 14.5, "C22": 52.2, "C23": 11.5, "C33": 71.0, "C44": 21.9, "C55": 11.6, "C66": 10.0, "C14": 4.8, "C15": -0.8, "C16": 0.3, "C24": -3.4, "C25": 0.6, "C26": -4.8, "C34": 2.3, "C35": 0.2, "C36": -2.1, "C45": 1.5, "C46": 1.8, "C56": -1.1}, "density_g_per_cm3": 5.4, "hydrostatic_bulk_modulus_GPa": 20.9, "bulk_modulus_bounds_GPa": [20.9, 24.7], "shear_modulus_bounds_GPa": [13.4, 16.5], "universal_anisotropy_index": 1.4, "bulk_over_shear_modulus": 1.52, "young_moduli_along_x_y_z_GPa": [24.1, 45.7, 62.5], "linear_compressibilities_along_x_y_z_per_TPa": [27.8, 13.3, 6.67], "longitudinal_sound_speed_km_per_s": 2.81, "transverse_sound_speed_km_per_s": 1.66, "mean_sound_speed_km_per_s": 1.84, "debye_temperature_K": 219, "minimum_lattice_thermal_conductivity_W_per_m_K": 0.55}, "structure": {"cell": {"a": 5.56, "b": 7.022, "c": 8.223, "alpha": 106.17, "beta": 95.71, "gamma": 110.17}, "sites": [["Na", "1a", -0.0083, -0.007, 0.0094], ["Au", "1a", 0.2297, 0.0044, 0.464], ["I", "1a", 0.3263, 0.6311, 0.1607], ["I", "1a", 0.331, 0.7065, 0.6967], ["I", "1a", 0.6397, 0.3518, 0.8476], ["I", "1a", 0.708, 0.3058, 0.3309], ["O", "1a", 0.0369, 0.382, 0.0881], ["O", "1a", 0.089, 0.7833, 0.5749], ["O", "1a", 0.1112, 0.7863, 0.2296], ["O", "1a", 0.1803, 0.7228, 0.8811], ["O", "1a", 0.3134, 0.233, 0.691], ["O", "1a", 0.3508, 0.2209, 0.3452], ["O", "1a", 0.4657, 0.6452, 0.3725], ["O", "1a", 0.4893, 0.3127, 0.0283], ["O", "1a", 0.6051, 0.9645, 0.7715], ["O", "1a", 0.6492, 0.6214, 0.8821], ["O", "1a", 0.7081, 0.046, 0.221], ["O", "1a", 0.8456, 0.3395, 0.5509]], "relaxed_in": "r²SCAN", "starting_structure": "a measured one from the Crystallography Open Database"}, "ground_state": {"method": "r²SCAN", "program": "dft", "energy_above_hull_meV_per_atom": 7, "magnetic_order": "none"}, "notes_on_the_results": {"notes": ["The remaining notes are on the crystal's structure and ground state.", "The crystal lies 7 meV per atom above another structure of this formula, a measured one (COD 4336341) in space group P2_1/c."]}, "run_times": {"this_property": ["r²SCAN relaxation in a fixed cell for the elastic constants, 13 runs (18 atoms, 72 k-points): from 24 s to 1.7 min (both of those: 7 steps) on 16 vCPUs, summing to 13 min."]}}